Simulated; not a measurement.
{"formula": "LaPd2Zn2", "space_group": "C2/m", "property": "orbital make-up of the electronic states", "method": {"name": "r²SCAN, with Löwdin's projections of the states", "program": "our DFT code", "known_error": "In our tests on 61 crystals, our DFT code and VASP agreed within 0.05 eV on a centre and 1 point on a share nine times in ten, but another choice of orbitals often changes a share by 10 to 60% of itself, and typically moves a centre by 0.1 eV, or by 0.3 for an early metal's d and 0.7 for a metal's p."}, "notes": ["Our DFT code projects the states on free atoms' orbitals, made orthogonal by Löwdin's method, and our own script averages over energy, so counts and shares are approximate.", "A shell's centre is the mean energy of the middle 80% of its filled states, over all its element's atoms, and its marks are the means around their 10% and 90% points. Its count includes its share of the bonds, so a formally empty shell has one too.", "In our tests against measurement (in arXiv:1505.05245 and arXiv:2007.11150), r²SCAN put the d states of Zn and Cd 1.6 to 3.2 eV too high.", "Energies are from the Fermi level, and states are counted down to −12 eV, or −17 for La 5d and Zn 3d. A shell may have gaps between its marks, so its centre is a mean and needn't be a level. Weight in a distant band can pull a mark far out, and the centre too.", "Densities of states are of both spins, and are converged to about 5%, except beside narrow peaks and in dips. Those at the Fermi level are averaged over about 0.1 eV, so beside a steep edge they take in its tail.", "The d shell of La is wide enough to take in part of the neighbours' states, so its weight in the filled states and at the Fermi level can be too high.", "The f shell of La is empty in the free atom, so its count is mixed in from other states, and its weight in the filled states and at the Fermi level depends much on the projection."], "caution": "Some of these results are doubtful; see the notes after them.", "values": {"filled_shells": {"La 5d": {"electrons_per_atom": 2.3, "centre_eV": -2.6, "lower_mark_eV": -5.8, "upper_mark_eV": -0.2}, "La 4f": {"electrons_per_atom": 0.2, "centre_eV": -2.08, "lower_mark_eV": -4.6, "upper_mark_eV": -0.2}, "Pd 4d": {"electrons_per_atom": 9.4, "centre_eV": -3.22, "lower_mark_eV": -4.7, "upper_mark_eV": -2.2}, "Zn 3d": {"electrons_per_atom": 10.0, "centre_eV": -7.36, "lower_mark_eV": -7.6, "upper_mark_eV": -7.0}}, "states_at_the_fermi_level_per_eV_per_atom": 0.53, "mean_states_per_eV_per_atom_in_ranges_from_the_fermi_level": {"−1.5 to 0 eV": 0.4, "−0.3 to 0 eV": 0.5, "0 to 0.3 eV": 0.61, "0 to 1.5 eV": 0.61}, "shares_at_the_fermi_level_percent": {"La 5d": 42, "Pd 4d": 13, "La 4f": 4, "Zn 3d": 1, "the rest": 41}, "states_at_the_fermi_level_per_eV_per_atom_of_its_element": {"La 5d": 1.1, "La 4f": 0.11, "Pd 4d": 0.17, "Zn 3d": 0.009}}, "structure": {"cell": {"a": 5.987, "b": 6.904, "c": 5.358, "beta": 118.64}, "sites": [["La", "2a", 0, 0, 0], ["Pd", "4h", 0, 0.2223, 0.5], ["Zn", "4i", 0.3865, 0, 0.7296]], "relaxed_in": "r²SCAN", "starting_structure": "a calculated one from the Alexandria database"}, "ground_state": {"method": "r²SCAN", "program": "our DFT code", "energy_above_hull_meV_per_atom": 52, "magnetic_order": "none"}, "notes_on_the_results": {"notes": ["Within 1.5 eV of the Fermi level the density of states, per eV and atom and averaged over about 0.1 eV, is highest (0.73) at +0.35 eV. Within 1.5 eV of the Fermi level it is lowest (0.23) at the lower end of that range.", "The rest of the states lies in shells that aren't named, such as most elements' outer s, or in no orbital, as between the atoms. At the Fermi level it is so large that the named shells are a poor description. Most metals' empty p shells aren't projected on, so their neighbours' counts and shares take in part of that weight."]}, "run_times": {"this_property": ["Our DFT code, r²SCAN single point with density of states (5 atoms, 648 k-points, 3,584-point k-mesh for the density of states): 35 s on 16 vCPUs (Intel Xeon)."]}}